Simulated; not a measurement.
{"formula": "Na2Mg(PO4)F", "space_group": "Pbcn", "property": "relaxed structure and formation energy", "method": {"name": "r²SCAN", "program": "dft", "known_error": "On oxides and halides in our tests, it missed measured formation enthalpies by 0.07 eV per atom and volumes by 1% on average. Its competing phases and elements may have used any of our builds. Put on one zero, their energies agreed within 0.13 meV per atom in nine of ten, but about one magnetic run in fifty ended in another state."}, "notes": ["A learned potential took the relaxation's first steps, and DFT finished it. No distortion of lower symmetry was looked for, except any that an order of spins or orbitals brings, so the crystal may be unstable against one.", "The hull is built from a list of measured and predicted phases of these elements, in the same method. Most of those were relaxed by a learned potential and then loosely by DFT, which in a few left the potential's cell as it was.", "A label such as Na1 counts that element's sites, in the structure's order.", "Our list of phases has no other structure of this formula, so none was compared.", "The gap in r²SCAN is typically 20 to 30% too narrow, by our tests."], "structure": {"cell": {"a": 5.191, "b": 13.686, "c": 11.648}, "sites": [["Na", "8d", 0.2399, 0.2455, 0.1715], ["Na", "8d", 0.2447, 0.3772, 0.9185], ["Mg", "8d", 0.2209, 0.4865, 0.6765], ["P", "8d", 0.2064, 0.1179, 0.9123], ["O", "8d", 0.0871, 0.1018, 0.6076], ["O", "8d", 0.1473, 0.4639, 0.3476], ["O", "8d", 0.2113, 0.2819, 0.3682], ["O", "8d", 0.2362, 0.3909, 0.5418], ["F", "4c", 0, 0.0896, 0.25], ["F", "4c", 0, 0.6232, 0.25]], "relaxed_in": "r²SCAN", "before_relaxation": {"source": "a measured one from the Crystallography Open Database", "space_group": "Pbcn", "cell": {"a": 5.223, "b": 13.818, "c": 11.749}, "sites": [["Na", "8d", 0.2411, 0.246, 0.1713], ["Na", "8d", 0.2442, 0.377, 0.9192], ["Mg", "8d", 0.2216, 0.4868, 0.6763], ["P", "8d", 0.207, 0.1176, 0.9125], ["O", "8d", 0.0843, 0.1009, 0.6076], ["O", "8d", 0.1455, 0.4631, 0.3477], ["O", "8d", 0.2136, 0.2823, 0.3694], ["O", "8d", 0.2371, 0.3918, 0.5415], ["F", "4c", 0, 0.0885, 0.25], ["F", "4c", 0, 0.6223, 0.25]]}}, "values": {"formation_energy_eV_per_atom": -2.793, "energy_above_hull_meV_per_atom": 0, "cohesive_energy_eV_per_atom": 4.96, "band_gap_eV": 5.65, "gap_is_direct": true, "least_direct_gap_eV": 5.65, "density_g_per_cm3": 2.96, "volume_Å3_per_atom": 11.49, "magnetic_order": "none", "dimensions_of_bonding": 3, "is_polar": false, "nearest_neighbours_Å": {"P–O": 1.53, "Mg–F": 1.98, "Na–O": 2.27, "Na–F": 2.34}, "neighbours": {"Na1": "2 F at 2.34 and 2.63 Å and 5 O (4 at 2.35 to 2.44 and 1 at 2.93 Å)", "Na2": "5 O at 2.27 to 2.74 Å and 2 F at 2.34 and 2.41 Å", "Mg": "2 F at 1.98 and 2.07 Å and 4 O at 2.03 to 2.14 Å [MgF₂O₄ octahedron, angles 75 to 103°]", "P": "4 O at 1.53 to 1.56 Å", "O1": "1 P at 1.56 Å, 1 Mg at 2.03 Å and 2 Na at 2.39 Å", "O2": "1 P at 1.55 Å, 2 Mg at 2.05 and 2.14 Å and 1 Na at 2.38 Å", "O3": "1 P at 1.53 Å and 4 Na (3 at 2.27 to 2.44 and 1 at 2.93 Å)", "O4": "1 P at 1.54 Å, 1 Mg at 2.04 Å and 3 Na (1 at 2.40, 1 at 2.55 and 1 at 2.74 Å)", "F1": "2 Mg at 1.98 Å (117° apart) and 4 Na (2 at 2.41 and 2 at 2.63 Å)", "F2": "2 Mg at 2.07 Å (87° apart) and 4 Na at 2.34 Å"}, "shortest_distances_of_other_pairs_Å": {"Mg–Mg": 2.86, "Na–Mg": 3.05, "Na–Na": 3.09, "Na–P": 3.1}, "lowest_mixture_of_other_formulas": [{"formula": "NaMgPO4", "space_group": "P2_12_12_1", "share_of_atoms": 0.778, "formation_energy_eV_per_atom": -2.704, "structure_is_from": "the Materials Project"}, {"formula": "NaF", "space_group": "Fm-3m", "share_of_atoms": 0.222, "formation_energy_eV_per_atom": -2.951, "structure_is_from": "the Materials Project"}], "energy_above_that_mixture_meV_per_atom": -34}, "measured": ["Measured at an unlisted temperature: a = 5.223 Å, b = 13.818 Å and c = 11.749 Å (Swafford and Holt, Solid State Sciences 4, 807, 2002; COD 1532168). The relaxed volume is 2.4% smaller. In the measured cell, the relaxed fractional coordinates put every atom within 0.02 Å of its measured place.", "Measured: volume 11.78 Å³/atom (diffraction)."], "notes_on_the_results": {"notes": ["Through its 5 O and 2 F, Na1 shares faces with 5 Na and 1 Mg, an edge with 1 P, and corners with 3 Na, 3 Mg and 3 P. Through its 5 O and 2 F, Na2 shares faces with 3 Na and 2 Mg, edges with 1 Mg and 1 P, and corners with 5 Na, 1 Mg and 3 P. Through its 4 O and 2 F, Mg shares faces with 3 Na and 1 Mg, an edge with 1 Na, and corners with 4 Na, 1 Mg (Mg–F–Mg 117°) and 4 P. Through its 4 O, P shares edges with 2 Na, and corners with 6 Na and 4 Mg.", "The formation energy is relative to bcc Na, hcp Mg, black P (measured enthalpies usually start from red P or else from white P, which lies higher), O₂ molecules and F₂ molecules.", "The relaxed crystal is itself among the listed phases, one from the Materials Project, and the Materials Project or the COD lists a sample in its space group.", "No moments survive from a start with parallel spins.", "The band gap is direct, at Γ."]}, "run_times": {"relaxation_and_ground_state": ["The learned potential PET-MAD, first guess at the structure, which DFT may not use (72 atoms): 14 s on 4 vCPUs (AMD EPYC).", "r²SCAN single point, 2 runs (72 atoms): 21 s (12 k-points, spin-polarised) and 23 s (60 k-points) on 16 vCPUs (AMD EPYC).", "r²SCAN relaxation (72 atoms, 12 k-points, 5 steps): 21 s on 16 vCPUs (AMD EPYC).", "r²SCAN single point with band energies, 2 runs (72 atoms, 12 k-points): 13 s (bands at 5 k-points) and 34 s (bands at 56 k-points) on 16 vCPUs (AMD EPYC).", "Together these used 31 vCPU-minutes."]}}